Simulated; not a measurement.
{"formula": "La3YBi3", "space_group": "P2_13", "property": "orbital make-up of the electronic states", "method": {"name": "r²SCAN+rVV10, with Löwdin's projections of the states", "program": "our DFT code", "known_error": "In our tests on 61 crystals, our DFT code and VASP agreed within 0.05 eV on a centre and 1 point on a share nine times in ten, but another choice of orbitals often changes a share by 10 to 60% of itself, and typically moves a centre by 0.1 eV, or by 0.3 for an early metal's d and 0.7 for a metal's p."}, "notes": ["Our DFT code projects the states on free atoms' orbitals, made orthogonal by Löwdin's method, and our own script averages over energy, so counts and shares are approximate.", "A shell's centre is the mean energy of the middle 80% of its filled states, over all its element's atoms, and its marks are the means around their 10% and 90% points. Its count includes its share of the bonds, so a formally empty shell has one too.", "Energies are from the Fermi level, and states are counted down to −12 eV, or −17 for La 5d, Y 4d, Bi 6s and Bi 6p. A shell may have gaps between its marks, so its centre is a mean and needn't be a level. Weight in a distant band can pull a mark far out, and the centre too.", "Densities of states are of both spins, and are converged to about 5%, except beside narrow peaks and in dips. Those at the Fermi level are averaged over about 0.1 eV, so beside a steep edge they take in its tail.", "The rest of the states lies in shells that aren't named, such as most elements' outer s, or in no orbital, as between the atoms. Most metals' empty p shells aren't projected on, so their neighbours' counts and shares take in part of that weight.", "The d shells of La and Y are wide enough to take in part of the neighbours' states, so their weight in the filled states and at the Fermi level can be too high.", "The f shell of La is empty in the free atom, so its count is mixed in from other states, and its weight in the filled states and at the Fermi level depends much on the projection.", "These states are calculated without spin–orbit coupling, which would split Bi 6p."], "caution": "The crystal's structure or ground state is in some doubt; see the notes after the results.", "values": {"filled_shells": {"La 5d": {"electrons_per_atom": 2.2, "centre_eV": -2.14, "lower_mark_eV": null, "upper_mark_eV": -0.3}, "La 4f": {"electrons_per_atom": 0.1, "centre_eV": -1.69, "lower_mark_eV": -4.0, "upper_mark_eV": -0.2}, "Y 4d": {"electrons_per_atom": 1.9, "centre_eV": -1.98, "lower_mark_eV": null, "upper_mark_eV": -0.3}, "Bi 6s": {"electrons_per_atom": 1.6, "centre_eV": -11.06, "lower_mark_eV": -11.3, "upper_mark_eV": -10.8}, "Bi 6p": {"electrons_per_atom": 3.6, "centre_eV": -2.64, "lower_mark_eV": -3.8, "upper_mark_eV": -1.7}}, "states_at_the_fermi_level_per_eV_per_atom": 0.57, "mean_states_per_eV_per_atom_in_ranges_from_the_fermi_level": {"−1.5 to 0 eV": 0.32, "−0.3 to 0 eV": 0.5, "0 to 0.3 eV": 0.85, "0 to 1.5 eV": 1.33}, "shares_at_the_fermi_level_percent": {"La 5d": 65, "Y 4d": 18, "La 4f": 5, "Bi 6p": 5, "the rest": 6}, "states_at_the_fermi_level_per_eV_per_atom_of_its_element": {"La 5d": 0.86, "La 4f": 0.069, "Y 4d": 0.73, "Bi 6s": 0.007, "Bi 6p": 0.063}}, "structure": {"cell": {"a": 9.747}, "sites": [["La", "4a", 0.0712, 0.0712, 0.0712], ["La", "4a", 0.3175, 0.3175, 0.3175], ["La", "4a", 0.5732, 0.5732, 0.5732], ["Y", "4a", 0.8226, 0.8226, 0.8226], ["Bi", "12b", 0.0074, 0.7482, 0.1208]], "relaxed_in": "r²SCAN+rVV10", "starting_structure": "a calculated one from the Alexandria database"}, "ground_state": {"method": "r²SCAN+rVV10", "program": "our DFT code", "energy_above_hull_meV_per_atom": 49, "magnetic_order": "ferromagnetic"}, "notes_on_the_results": {"notes": ["Part of La 5d lies far down, among the s bands, which pull its lower mark down to −6.6 eV, so that isn't given as a value.", "Part of Y 4d lies far down, among the s bands, which pull its lower mark down to −6.2 eV, so that isn't given as a value.", "Within 1.5 eV of the Fermi level the density of states, per eV and atom and averaged over about 0.1 eV, is highest (3.81) at the upper end of that range. Within 1.5 eV of the Fermi level it is lowest (0.010) at −1.00 eV.", "The remaining notes are on the crystal's structure and ground state.", "DFT often gives a metal weak moments that the real one lacks, so this one's may not be real."]}, "run_times": {"this_property": ["Our DFT code, r²SCAN+rVV10 single point with density of states (28 atoms, 4×4×4 k-mesh, 7×7×7 k-mesh for the density of states, spin-polarised): 13 min on 16 vCPUs (Intel Xeon)."]}}